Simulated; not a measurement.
{"formula": "Ba3Np2PuO9", "space_group": "C2/m", "property": "magnetic ground state among collinear orders", "method": {"name": "r²SCAN", "program": "dft", "known_error": "On compounds of Ce, Yb and the actinides in our tests, it told rightly whether a magnet has a net moment or is an antiferromagnet in 29 of 41, and gave moments to 30 of 43 that have no magnetic order."}, "notes": ["The moments are spins alone, and a site's is that within a sphere whose radius is about 0.4 of its atom's shortest bond.", "A label such as O3 counts that element's sites, in the structure's order.", "The values with spin–orbit coupling rest on a further run, with no atom moved and the spins started along c. All the others leave it out. A small change in an actinide's spin doesn't show that the coupling matters little.", "A partly filled 5f shell has several states in r²SCAN, and a calculation can end in one that is up to 0.1 eV per atom above the lowest, with another gap and another ranking of the magnetic orders. An order of the 5f electrons can distort a crystal far more here than it really does: in our tests it strained a cubic one by 3.5%.", "The moments on neptunium and plutonium are the spins alone, without the orbital moment, which opposes the spin and is usually as large or larger. The real moments on neptunium and plutonium, and their order, may be quite different, or they may vanish.", "The fillings of the 5f orbitals in these states weren't compared, so some of the difference between them may not be a coupling of the spins.", "r²SCAN puts the filled 5f levels of neptunium and plutonium too high and the empty ones too low, so the real gap may be much wider than r²SCAN's, as it was by 1.5 to 2 eV in our tests of three dioxides."], "caution": "Some of these results are doubtful; see the notes after them.", "structure": {"cell": {"a": 10.805, "b": 6.22, "c": 7.676, "beta": 90.31}, "sites": [["Ba", "2a", 0, 0, 0], ["Ba", "4i", 0.328, 0, 0.3306], ["Np", "4i", 0.3284, 0, 0.8298], ["Pu", "2c", 0, 0, 0.5], ["O", "2b", 0, 0.5, 0], ["O", "4e", 0.25, 0.25, 0], ["O", "4i", 0.1402, 0, 0.7073], ["O", "8j", 0.1116, 0.247, 0.3584]], "relaxed_in": "r²SCAN", "starting_structure": "a calculated one from the Alexandria database"}, "values": {"magnetic_order": "antiferromagnetic", "kind_of_order_is_decided_in_this_method": true, "net_moment_μB_per_formula_unit": 0.0, "site_moments_μB": {"Np": [2.55, -2.55], "Pu": [3.52, -3.52], "O3": [0.04, -0.04]}, "with_spin_orbit": {"sizes_of_spin_moments_μB": {"Np": 2.39, "Pu": 3.38}}, "without_it_on_the_same_k_points": {"sizes_of_spin_moments_μB": {"Np": 2.55, "Pu": 3.52}}, "list_of_orders_from_another_structure_or_filling": [{"order": "the ground state's order (spins opposed in 2/3 of the Np–Pu pairs at 4.42 Å and 2/3 of the Np–Np pairs at 4.44 Å)", "energy_meV_per_magnetic_atom": -79}, {"order": "spins opposed in half of the Np–Pu pairs at 4.42 Å and all of the Np–Np pairs at 4.44 Å", "energy_meV_per_magnetic_atom": -41}, {"order": "parallel spins", "energy_meV_per_magnetic_atom": 0}, {"order": "spins opposed in all of the Np–Pu pairs at 4.42 Å and all of the Np–Np pairs at 4.44 Å", "energy_meV_per_magnetic_atom": 19.3}, {"order": "Np opposed to Pu (spins opposed in all of the Np–Pu pairs at 4.42 Å and none of the Np–Np pairs at 4.44 Å)", "energy_meV_per_magnetic_atom": 262}]}, "ground_state": {"method": "r²SCAN", "program": "dft", "energy_above_hull_meV_per_atom": 30}, "notes_on_the_results": {"notes": ["By their coarse meshes of k-points, the list's energies can be several meV off.", "The runs in the list of orders had another structure, spin state or filling of the orbitals than the ground state, so their energies don't measure the coupling of its spins.", "The crystal's relaxation began in space group P-3m1 with 15 atoms in the primitive cell, and didn't keep that symmetry.", "Spins are parallel out to 4.35 Å, and opposed in all of the Np–Np pairs at 4.41 Å and in all of the Np–Pu pairs at 4.42 Å. The spins form alternating (1 0 −1) layers, 3.1 Å apart. The pairs that O bridges at over 140° are Np–O–Pu at 4.35 Å (158°) and 4.42 Å (163°), 2/3 opposed; and Np–O–Np at 4.41 Å (180°) and 4.52 Å (180°), 2/3 opposed.", "This is the lowest state found from ten collinear starts. The list's distances and energies, per Np or Pu atom, are from rougher runs with fewer k-points, on the structure to which parallel spins first relaxed. With the two compared states relaxed and with the full k-points, this state lies 83 meV per Np or Pu atom below parallel spins. The list leaves out further states, from +5.2 up. In the list, the state at +262 is a metal.", "Parallel spins gain 57 meV per Np or Pu atom by a distortion that changes the crystal's symmetry, to which an opposed order led, and the comparison allows for that. Much of that gain may come from another filling of the f orbitals, and not from the atoms' moves."]}}